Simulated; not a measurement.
{"film": "amorphous In–Ga–Zn oxide (In:Ga:Zn = 1:4:1)", "defect": "one F in place of an O", "series": "F atoms in place of O in amorphous In–Ga–Zn oxide (In:Ga:Zn = 1:4:1), from site to site", "method": "Plane-wave PAW DFT in our DFT code, at the one k-point (¼, ¼, ¼) and at the film's own fixed lattice. r²SCAN found the structures, with the middle of a smooth cutoff at 330 eV in the searches and then at 540 eV. HSE06, DD-PBE0 and HISS are single points at those structures, at 510 eV. DD-PBE0 has 1/ε∞ = 0.294 of exact exchange, by the film's calculated ε∞, and HISS is a double range-separated hybrid. An even number of electrons was relaxed without spin, and then tested for a lower magnetic state in r²SCAN, but not in the hybrids. \"HSE06, relaxed\" is no single point, but has each structure converged again in HSE06. At each charge DFT relaxed starting structures about the site. Where a first round of those gave a form of the wanted sort, with an even number of electrons, a learned potential proposed more. The lowest form of that sort was taken, which needn't be the lowest in the cell. Where hops were searched, it then settled, step by step, into any lower minimum that it reaches with its charge kept, either over less than 0.2 eV or, if that minimum is no hop away, by a way no higher than its lowest hop. The film wasn't annealed about it. At +1 it's the ion F⁻ at the chosen O's site, or within 2.5 Å of it. At −1, r²SCAN searched for a form that traps two further electrons on metals, of which one lies within 4.2 Å of that site or of the ion. Where there is none, or the level (+1/−1) lies over the conduction edge, it's a shallow donor as far as this search shows, and any such trap is at most metastable. Its starts had the ion at or beside its site, so that form and level are for an ion that has had no time to diffuse away. Parting into a neutral vacancy and a distant ion is often lower, and is estimated apart, where both were calculated. That adds the vacancy's formation energy to that of the added ion that is its cell's lowest in r²SCAN, with no interaction or barrier. Charge 0 wasn't searched, since all three traps of one electron that we tested gave it to the band in a larger cell. A formation energy has the Fermi level at the same method's conduction edge, counts F from ½F₂ and O from ½O₂ at rest, and has Kumagai and Oba's correction for a charge's images. A level (q/q′) is the Fermi level at which those charges' lowest forms tie. Unless they say otherwise, levels are counted from the same method's conduction edge in the perfect cell, with its atoms at rest, so a positive one is in the band. The valence edge is that cell's highest filled level, and a level under it means that the holes would rather be in the band. Two charges' forms may lie at different places, and what is calculated from both then includes the energy of that move. The edges are from a 2×2×2 mesh through Γ. Electrons that spread over more than a quarter of the atoms are the band's, and give no value. Atoms' charges and spins, lengths and harmonic wavenumbers are r²SCAN's, the last with all but the defect's own atoms held. A free energy adds the ideal gases, those atoms' modes and an O₂'s spin states, less the chosen O's three modes for each O of the film that those atoms include or replace, and no other change in the film's vibrations or edges. To see whether the glass itself had relaxed, each of r²SCAN's forms was undone and relaxed, which can miss a gain. A form one hop away wasn't, and may include one. It's the end of a hop that was recorded, and others may end lower. In, Ga and Zn count as bonded to O, F or N within 2.65, 2.35 and 2.5 Å, and to Cl within 0.35 more. Two anions are bonded within 2.1 Å, or 2.3 with Cl. A metal's count of O leaves out an added O₂. Its bond to O is broken or made if it passes that length by 0.15 Å on both sides. Coordinates are in Å from the middle of the defect's anions, or from the O that has most of a lone hole, as are a form's distances to the chosen site and to other forms. The film's change leaves out any atom that is added or taken out, with its bonds.", "film's_making": "The film is modelled by 8 cubic, periodic and stoichiometric cells of 174 atoms, with no surface and no hydrogen of their own. A learned potential cooled each from a melt, at 10 K/ps from 1,900 to 700 K, at no pressure. r²SCAN relaxed the cells to zero pressure, though a cube keeps a shear stress of about 1 GPa, and aged them: it put a vacancy (neutral, and +2) or a proton at each O, or a hydride beside each metal atom, relaxed, undid that and relaxed again, and kept any form that was over 0.04 eV lower with no O–O or metal–metal bond. A wider search can still find lower ones. A sputtered or ALD film isn't made so, and its structure may differ.", "known_errors": "At 30 sites of ten such defects in three compositions, r²SCAN's search was repeated with up to twice the starts and other random shakes. Of their 55 forms, 51 kept their energy within 0.05 eV. The other four differed by 0.3 to 0.5 eV (20 to 35% of r²SCAN's mean gap), two each way, so a search can miss a lower form. The two that fell were among the five traps beside F or Cl, so the level (+1/−1) may well be too high, there by 0.15 eV. In cells four times as large, relaxed again in r²SCAN at the lower cutoff and with no new search, 55 formation energies moved by 0.13 eV, and 39 levels by 0.12 (root mean squares; both about 9% of that gap). Those of charged added O, of two holes and of two trapped electrons moved by up to 0.5. At the same structures, 16 r²SCAN levels differed in VASP by 0.04 eV, and 47 formation energies by 0.08 (root mean squares; 3 and 6% of that gap). From each method's conduction edge, 27 two-electron levels of added O, and of N, F or Cl in an O's place, lay on average 0.60 eV higher in r²SCAN than in the RPA with G₀W₀'s edge, and 0.42 higher in HSE06 (20 and 14% of G₀W₀'s gap). DD-PBE0's and HISS's differed from the RPA's by 2 and 4% of it (root mean squares).", "lab_check": "No energy or level of this defect in an amorphous film was compared with a measurement, so those and their trends with composition are unchecked. In crystals, the enthalpies of making ZnF₂ and GaF₃ from their metals' oxides and F₂, with O₂ given off, were compared with measured ones, at 298 K and with r²SCAN's harmonic modes. HSE06's were 2.5% off (0.05 eV for each F; a root mean square), within our bar of 0.2 eV, r²SCAN's and DD-PBE0's 3%, and HISS's 6%. In crystalline In₂O₃ and ZnO, r²SCAN's search found no form that traps further electrons. That agrees with measured films of In₂O₃ and (Mg,Zn)O, in which F is a shallow donor, though most of their F gives no carrier. HSE06's gap of amorphous InGaZnO₄ is 21% under measured ones, and DD-PBE0's and HISS's are 8 to 9% over.", "cell": {"atoms": "In12 Ga48 Zn12 O102", "side_Å": 13.08, "film's_density_g/cm³": 5.53}, "site": "cell 6, site 131 (Ga3), an O that was chosen at random, apart from its cell's others, though its defect then led to a lower form of the cell", "that_O_in_the_perfect_film": {"its_metals_(and_how_many_O_each_has)": "Ga at 1.86 Å (4 O), Ga at 1.90 Å (4 O), Ga at 2.01 Å (5 O)", "Bader_charge_e": -1.33, "electron's_potential_energy_over_the_mean_at_O_eV": -0.1, "atoms_within_3.5_Å_of_it_xyz": "O 0.00 0.00 0.00; Ga -1.73 0.24 -0.63; Ga 1.72 0.11 -0.79; Ga 0.36 -0.85 1.79; O 1.25 -2.09 0.65; O 2.33 1.24 0.60; O 0.20 1.09 2.52; O -1.46 1.29 -2.09; Ga 1.09 2.32 1.42; Zn 0.08 2.42 -1.72; O -2.73 1.03 0.72; O 1.55 1.23 -2.26; O -1.29 -1.38 2.37; O -0.09 3.05 0.16; O -2.73 -1.26 -1.00; In -1.77 1.76 2.39"}, "cell's_gap_eV": {"r²SCAN": 1.58, "HSE06": 2.72, "DD-PBE0": 3.86, "HISS": 3.65, "HSE06, relaxed": 2.82}, "calculated_static_permittivity_in_the_correction": 11.9, "charges": [{"charge": "+1", "starting_structures": "26, of which 1 went to another place or bonding", "it_is": "a fluoride ion", "its_anions": [{"atom": "F", "its_metals_(and_how_many_O_each_has)": "Ga at 1.89 Å (3 O), Ga at 2.18 Å (4 O)", "Bader_charge_e": -0.81}], "from_the_chosen_site_Å": 0.33, "film's_change": {"furthest_move": "O by 0.71 Å", "move_over_0.5_Å": "1 O", "bonds_broken": "1 Ga–O", "bonds_made": "1 In–O, 1 Ga–O and 1 Zn–O"}, "atoms_within_3.5_Å_xyz": "F 0.00 0.00 0.00; Ga -1.75 0.24 -0.67; Ga 2.07 -0.24 -0.61; Ga 0.67 -1.00 2.10; O 1.49 -1.85 0.56; O -1.25 1.23 -2.07; O 0.46 0.88 2.55; Zn 0.37 2.24 -1.57; O 1.73 0.90 -2.05; O 2.57 0.92 0.75; O -2.54 0.96 0.80; O 0.21 2.90 0.30; Ga 1.43 2.15 1.54; O -2.59 -1.36 -0.90; O -1.01 -1.56 2.51; In -1.49 1.65 2.43", "its_own_atoms'_wavenumbers_cm⁻¹": [462, 222, 211], "formation_energy_eV": {"r²SCAN": -0.63, "HSE06": -0.33, "DD-PBE0": 0.14, "HISS": 0.04, "HSE06, relaxed": -0.3}, "of_which_the_images'_correction_in_r²SCAN_eV": 0.12, "to_add_for_a_free_energy_eV": {"against": "1 bar of F₂ and 0.2 bar of O₂", "100 °C": -0.07}}, {"charge": "−1", "starting_structures": "45, of which 21 shared their charge with a band, or had no bond to hold it", "it_is": "a fluoride ion, with two electrons trapped near it", "its_anions": [{"atom": "F", "its_metals_(and_how_many_O_each_has)": "Ga at 1.88 Å (3 O), Zn at 2.18 Å (4 O), Ga at 2.26 Å (3 O)", "Bader_charge_e": -0.8}], "trapped_electrons": {"of_the_highest_filled_level": "Ga with 3 O has 19% (and gains 0.69 e), Ga with 3 O has 16% (and gains 0.56 e)", "closest_of_those_metals": "Ga–Ga at 2.42 Å, against 3.38 in the perfect film"}, "from_the_chosen_site_Å": 2.66, "film's_change": {"furthest_move": "O by 1.26 Å", "move_over_0.5_Å": "4 O and 1 Ga", "bonds_broken": "1 In–O and 2 Ga–O", "bonds_made": "3 Ga–O"}, "atoms_within_3.5_Å_xyz": "F 0.00 0.00 0.00; Ga 1.18 -1.43 -0.34; Zn -1.43 -0.17 -1.64; Ga 0.38 1.92 1.14; O -0.14 -2.06 -1.45; O 2.09 1.65 0.52; O -0.36 0.99 2.56; O 1.11 -2.29 1.28; Ga -1.79 -0.19 2.37; O -2.34 1.50 -1.11; O -0.24 0.69 -2.95; Ga -1.24 2.83 -0.42; O 2.91 -1.05 -0.61; O -1.77 -1.98 1.85; O -3.14 0.18 1.18", "its_own_atoms'_wavenumbers_cm⁻¹": [446, 273, 181], "trapped_electrons'_Kohn–Sham_level_from_the_conduction_edge_eV": {"r²SCAN": -1.08, "HSE06": -1.87, "DD-PBE0": -2.91, "HISS": -2.55, "HSE06, relaxed": -1.9}, "formation_energy_eV": {"r²SCAN": 0.35, "HSE06": 0.03, "DD-PBE0": -0.47, "HISS": -0.3, "HSE06, relaxed": -0.01}, "of_which_the_images'_correction_in_r²SCAN_eV": 0.12, "to_add_for_a_free_energy_eV": {"against": "1 bar of F₂ and 0.2 bar of O₂", "100 °C": -0.07}}], "between_the_charges'_forms_in_r²SCAN_Å": {"+1 and −1": 2.7}, "levels_from_the_conduction_edge_eV": {"(+1/−1)": {"r²SCAN": 0.49, "HSE06": 0.18, "DD-PBE0": -0.31, "HISS": -0.17, "HSE06, relaxed": 0.14}}, "stablest_of_these_charges_at_the_conduction_edge,_before_any_hop": {"r²SCAN": "+1", "HSE06": "+1", "DD-PBE0": "−1", "HISS": "−1", "HSE06, relaxed": "+1"}, "those_methods_agree_on_it": false, "notes": ["Adding this defect and undoing it lowered the cell by 0.16 eV in r²SCAN, so the search began again from the lower cell, in which the chosen O may have moved, and all values are counted from that.", "At charge −1 the ion lies 2.7 Å from its site, so that form may be better seen as an added ion near a neutral vacancy.", "At charge +1, r²SCAN's search also reached a form that is 0.16 eV lower, but isn't counted, as it has another place or bonding.", "In r²SCAN, HSE06 and relaxed HSE06 it's a shallow donor here, unless the ion can leave its site behind, and this form at −1 is at most metastable."], "note_on_the_runs": "A run of rough relaxations has up to four, with the time of all and the steps of the longest.", "run_times": ["rough r²SCAN relaxations of a search, in our DFT code, 74 runs (174 atoms): 77 to 1,869 s each on 4 vCPUs (AMD EPYC, AMD EPYC 9755, Intel Xeon).", "relaxations with a learned potential, and not DFT, 2 runs (174 atoms): 7 s each on one shared H100.", "r²SCAN relaxation and single point, in our DFT code, 10 runs (174 atoms): 131 to 724 s each on 8 vCPUs (AMD EPYC, AMD EPYC 9755, Intel Xeon).", "single points in HSE06, DD-PBE0, HISS, with the search for lower states, in our DFT code, 5 runs (174 atoms): 41 to 64 s each on one H100.", "HSE06 relaxation and single point, in our DFT code, 5 runs (174 atoms): 22 to 37 s each on one H100.", "r²SCAN force constants by finite differences, in our DFT code, 6 runs (174 atoms): 144 to 732 s each on 8 vCPUs (AMD EPYC, AMD EPYC 9755, Intel Xeon).", "the molecule F₂ in each method, with its modes, in our DFT code (2 atoms): 341 s on 8 vCPUs (Intel Xeon).", "the molecule O₂ in each method, in our DFT code (2 atoms): 68 s on one H200.", "single points in r²SCAN, HSE06, DD-PBE0, HISS, with the search for lower states, in our DFT code (174 atoms): 135 s on one H100.", "single points in HSE06, with the search for lower states, in our DFT code (174 atoms): 45 s on one H100."]}